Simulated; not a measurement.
{"formula": "LaPt", "space_group": "Cmcm", "property": "surface energy and work function", "of": {"face": "(0 0 1)", "termination": "LaPt, with LaPt at 2.27 Å beneath it as cut"}, "method": {"name": "r²SCAN on a slab", "program": "dft", "known_error": "In our r²SCAN tests, work functions were 0.2 eV too low on average and up to 0.7 (37 faces of 16 crystals), and five elements' mean surface energies within 21% of measurement; compounds' are untested."}, "notes": ["The surface stress is rough: in our test on one face of a metal, it went from 0.8 to 1.9 N/m with the mesh and the thickness.", "The slab is bare and stoichiometric. A learned potential (PET-OMat) chose its cut and starting positions, from which r²SCAN relaxed it. A reconstruction may have been missed, and no other thickness was tried.", "The values leave out spin–orbit coupling."], "values": {"surface_energy_J_per_m2": 1.11, "work_function_eV": 3.03, "tensile_surface_stress_averaged_over_directions_N_per_m": 1.3, "outer_atoms_move_out_from_slab_middle_A": {"La": -0.06, "Pt": -0.18}}, "structure": {"cell": {"a": 3.987, "b": 11.176, "c": 4.541}, "sites": [["La", "4c", 0, 0.1352, 0.25], ["Pt", "4c", 0, 0.4081, 0.25]], "relaxed_in": "r²SCAN", "starting_structure": "a calculated one from the Materials Project", "slab": {"atoms": 12, "thickness_A": 13.6, "surface_cell": {"a": 3.99, "b": 5.93, "gamma": 109.6}}}, "ground_state": {"method": "r²SCAN", "program": "dft", "energy_above_hull_meV_per_atom": 0, "magnetic_order": "none"}, "notes_on_the_results": {"notes": ["The cut breaks 18.0 La–Pt (3.06 Å), 13.5 La–La (3.78 to 3.96 Å) and 4.5 Pt–Pt (3.06 Å) bonds per nm², for the two new faces together.", "Another cut of this face gives 1.18 J/m²."]}, "run_times": {"this_property": ["The learned potential PET-OMat, first guess at the structure, which DFT may not use (4 atoms): 9 s on 4 vCPUs (AMD EPYC).", "The learned potential PET-OMat, screening and relaxations of candidate slabs, 3 runs (at most 112 atoms): from 23 s (1 face) to 1.9 min (13 faces) on 16 vCPUs, summing to 2.8 min.", "r²SCAN relaxation in a fixed cell, 6 runs (cell with vacuum): from 16 s (12 atoms, 80 k-points, 4 steps) to 92 s (24 atoms, 35 k-points, 4 steps) on 16 vCPUs, summing to 4.2 min.", "r²SCAN single point, 7 runs: from 15 s (8 atoms, 1,050 k-points) to 2.6 min (24 atoms, 70 k-points, cell with vacuum) on 16 vCPUs, summing to 5.6 min.", "r²SCAN single point, 3 runs (4 atoms): from 22 s (2,940 k-points) to 40 s (2,016 k-points) on 4 vCPUs (AMD EPYC), summing to 92 s.", "Together these used 3.5 vCPU-hours.", "These runs were for 6 cuts of its faces together."]}}